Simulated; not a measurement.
{"formula": "MgPt2Zn5", "space_group": "Immm", "property": "electric field gradients and quadrupole couplings", "method": {"name": "r²SCAN", "program": "dft", "known_error": "These runs use's own PAW data, which differ from the ground state's."}, "notes": ["The gradients are for atoms at rest. Vzz is the tensor's principal value of largest size. A coupling is the size of eQVzz/h, for the isotope's tabulated quadrupole moment Q (Stone, IAEA, INDC(NDS)-0833, 2021). A site's number counts its element's sites in the structure's order.", "Spin–orbit coupling is left out, which can move the gradients at and beside Pt. In our tests it moved some heavy elements' by next to nothing, and Bi's in Bi₂Se₃ by over half.", "We haven't compared a gradient at Pt with measurement, so the known error doesn't cover it."], "caution": "Some of these results are doubtful; see the notes after them.", "values": {"sites": {"Mg": {"Vzz_1e21_V_per_m2": 4.01, "asymmetry": 0.5, "isotope": "25Mg", "quadrupole_coupling_size_MHz": 19.3, "highest_NQR_line_MHz": 5.54}, "Pt": {"Vzz_1e21_V_per_m2": 4.02, "asymmetry": 0.44, "Vzz_axis": "along a"}, "Zn1": {"Vzz_1e21_V_per_m2": -12.3, "asymmetry": 0.67, "isotope": "67Zn", "quadrupole_coupling_size_MHz": 36.2, "highest_NQR_line_MHz": 10.1}, "Zn2": {"Vzz_1e21_V_per_m2": 5.29, "asymmetry": 0.68, "isotope": "67Zn", "quadrupole_coupling_size_MHz": 15.6, "highest_NQR_line_MHz": 4.36}}}, "structure": {"cell": {"a": 4.236, "b": 7.629, "c": 8.01}, "sites": [["Mg", "2a", 0, 0, 0], ["Pt", "4j", 0.5, 0, 0.192], ["Zn", "2d", 0.5, 0, 0.5], ["Zn", "8l", 0, 0.169, 0.3281]], "relaxed_in": "r²SCAN", "starting_structure": "a calculated one from the Alexandria database"}, "ground_state": {"method": "r²SCAN", "program": "dft", "energy_above_hull_meV_per_atom": 99, "magnetic_order": "none"}, "notes_on_the_results": {"notes": ["At Pt, a coarser mesh of k-points changes the gradient by 10%.", "By Löwdin's projections in the DFT code, Pt's d orbitals hold 9.42 electrons, and dxy + dx²−y² − (dxz + dyz)/2 − dz² is −0.03, with z along the axis of Vzz. These counts move charge from anions to cations, so they compare only between sites with like neighbours, and to about 0.03 electron. A positive imbalance makes Vzz more positive, but uneven p orbitals, which aren't counted, often outweigh it.", "The gradient at Pt is what is left of large parts that cancel.", "At Mg, Zn1 and Zn2, a coarser mesh of k-points may change the gradient by up to a quarter, or by 0.04 × 10²¹ V/m² where it is small."]}, "run_times": {"this_property": ["r²SCAN single point with electric field gradients (8 atoms, 3,993 k-points): 89 s on 4 vCPUs (Intel Xeon).", "r²SCAN single point with electric field gradients on a coarser k-mesh as a check (8 atoms, 1,440 k-points): 60 s on 4 vCPUs (Intel Xeon).", "r²SCAN single point (8 atoms, 768 k-points): 33 s on 4 vCPUs (AMD EPYC).", "Together these used 12 vCPU-minutes."]}}